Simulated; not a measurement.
{"formula": "Ca2Mg2Cu3", "space_group": "C2/m", "property": "plasma frequency and Fermi velocity", "method": {"name": "r²SCAN", "program": "The DFT code and BoltzTraP2 26.3.1", "known_error": "In our tests on 28 metals, its plasma frequencies missed the measured ones by 13% in the median and were mostly too high, most of all in the magnets Fe and FeSn, at 1.7 and 2.6 times the measured."}, "notes": ["BoltzTraP2 interpolated the bands from 4212 irreducible k-points. The sums over the Fermi surface are at 300 K, without spin–orbit coupling. The plasma frequency is Drude's, unscreened. All electrons are taken to have one mean free path λ, which isn't calculated. Correlations that make electrons heavier are left out."], "values": {"plasma_frequency_eV": 4.36, "rms_fermi_velocity_1e5_m_per_s": 5.73, "resistivity_times_mean_free_path_1e-16_ohm_m2": 15.9, "lowest_plasma_frequency_eV": 3.51, "highest_plasma_frequency_eV": 5.08, "resistivity_times_mean_free_path_along_best_axis_1e-16_ohm_m2": 12.5, "resistivity_times_mean_free_path_along_worst_axis_1e-16_ohm_m2": 22.4}, "structure": {"cell": {"a": 15.829, "b": 4.283, "c": 11.951, "beta": 131.02}, "sites": [["Ca", "4i", 0.0496, 0, 0.3661], ["Ca", "4i", 0.3113, 0, 0.2492], ["Mg", "4i", 0.3303, 0, 0.7133], ["Mg", "4i", 0.4114, 0, 0.0326], ["Cu", "4i", 0.0727, 0, 0.1291], ["Cu", "4i", 0.1977, 0, 0.9382], ["Cu", "4i", 0.2608, 0, 0.4479]], "relaxed_in": "r²SCAN", "starting_structure": "a calculated one from the Alexandria database"}, "ground_state": {"method": "r²SCAN", "program": "dft", "energy_above_hull_meV_per_atom": 72, "magnetic_order": "none"}, "notes_on_the_results": {"notes": ["The plasma frequency is 5.08 eV along b, 4.35 at 9° from the normal to the ab plane and 3.51 at 9° from a, with a root mean square of 4.36. On their own k-mesh, these sums have 0.48 states per eV and atom at the Fermi level.", "The resistivity times λ is 12.5 × 10⁻¹⁶ Ω m² along b, 15.8 at 13° from the normal to the ab plane and 22.4 at 13° from a, with a harmonic mean of 15.9."]}, "run_times": {"this_property": ["r²SCAN single point with band energies, 14 runs (14 atoms, 160 k-points): from 17 s (bands at 320 k-points) to 60 s (bands at 842 k-points) on 16 vCPUs, summing to 7.2 min.", "BoltzTraP2, band interpolation and Boltzmann transport, 4 runs (14 atoms, 8 bands): from 4 s (88 irreducible k-points) to 12 s (1,440 irreducible k-points) on 4 vCPUs (Intel Xeon), summing to 27 s.", "BoltzTraP2, band interpolation and Boltzmann transport (14 atoms, 8 bands, 4,212 irreducible k-points): 45 s on 32 vCPUs (AMD EPYC).", "Together these used 2.4 vCPU-hours."]}}